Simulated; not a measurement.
{"series": "The ions of Ti(NH2)ₙ(NMe2)2, in the gas", "what_changes": "the number of NH2 ligands, n", "about": "These values are gathered from the members' own records, and the series may have further members that aren't given here. A pair of members is compared in the methods that have both. The methods disagree on it if two put it in opposite orders, each by more than any stated margin, and it's otherwise too close to tell if one is within that margin. Signs are counted likewise. A percentage is null where the mean size is within the margin. Agreement between methods doesn't show that they're right.", "quantities": [{"quantity": "the vertical ionisation energy, in eV", "methods_and_checks": ["Single points in PySCF, in a triple-zeta basis with diffuse functions (quadruple zeta for CCSD(T)), on ωB97X-D3(BJ) structures, with a shared spin–orbit shift and, unless the value is vertical, zero-point energy. A member may never have been made. The check that follows covers only the members that are marked as within it. On 24 measured vertical ionisation energies of transition metals' compounds (d⁰ and d¹⁰ halides and oxides, metallocenes and two carbonyls), ωB97M-V is off by a mean of 0.22 eV (2.3%), which passes the limit of 5% that was set beforehand, as do its trends."], "members": [{"member": "Ti(NMe2)2", "ωB97M-V": 5.8, "PBE0-D3(BJ)": 5.82, "r²SCAN-D4": 5.83, "B2GP-PLYP-D3(BJ)": 5.73, "CCSD(T)": 5.82}, {"member": "Ti(NH2)(NMe2)2", "ωB97M-V": 6.12, "PBE0-D3(BJ)": 5.94, "r²SCAN-D4": 5.72, "B2GP-PLYP-D3(BJ)": 5.64}, {"member": "Ti(NH2)2(NMe2)2", "ωB97M-V": 7.81, "PBE0-D3(BJ)": 7.53, "r²SCAN-D4": 7.29, "B2GP-PLYP-D3(BJ)": 7.77}], "agreement": {"margin": 0.05, "all methods": {"on_each_member's_sign": {"agree": 3, "disagree": 0}, "on_each_pair's_order": {"agree": 2, "disagree": 1}}, "PBE0-D3(BJ) against ωB97M-V": {"on_each_member's_sign": {"agree": 3, "disagree": 0}, "on_each_pair's_order": {"agree": 3, "disagree": 0}, "mean_difference": -0.147, "mean_absolute_difference_as_percent_of_the_mean_size": 2.4, "mean_absolute_difference_in_changes_between_members_as_percent_of_their_mean_size": 14.9}, "r²SCAN-D4 against ωB97M-V": {"on_each_member's_sign": {"agree": 3, "disagree": 0}, "on_each_pair's_order": {"agree": 2, "disagree": 1}, "mean_difference": -0.297, "mean_absolute_difference_as_percent_of_the_mean_size": 4.8, "mean_absolute_difference_in_changes_between_members_as_percent_of_their_mean_size": 27.4}, "B2GP-PLYP-D3(BJ) against ωB97M-V": {"on_each_member's_sign": {"agree": 3, "disagree": 0}, "on_each_pair's_order": {"agree": 2, "disagree": 1}, "mean_difference": -0.197, "mean_absolute_difference_as_percent_of_the_mean_size": 3.0, "mean_absolute_difference_in_changes_between_members_as_percent_of_their_mean_size": 21.9}}}, {"quantity": "the adiabatic ionisation energy, in eV", "methods_and_checks": ["Single points in PySCF, in a triple-zeta basis with diffuse functions (quadruple zeta for CCSD(T)), on ωB97X-D3(BJ) structures, with a shared spin–orbit shift and, unless the value is vertical, zero-point energy. A member may never have been made. Each ion has the lowest form that any start reached. Other isomers weren't searched for, and may lie lower. The check that follows covers only the members that are marked as within it. On 23 measured adiabatic ionisation energies of transition metals' compounds (small oxides, carbonyls, Cp compounds and three monofluorides), ωB97M-V is off by a mean of 0.22 eV (2.9%), which passes the limit of 5% that was set beforehand, as do its trends."], "members": [{"member": "Ti(NMe2)2", "ωB97M-V": 5.7, "PBE0-D3(BJ)": 5.73, "r²SCAN-D4": 5.77, "B2GP-PLYP-D3(BJ)": 5.66, "CCSD(T)": 5.75}, {"member": "Ti(NH2)(NMe2)2", "ωB97M-V": 5.94, "PBE0-D3(BJ)": 5.81, "r²SCAN-D4": 5.65, "B2GP-PLYP-D3(BJ)": 5.57}, {"member": "Ti(NH2)2(NMe2)2", "ωB97M-V": 6.99, "PBE0-D3(BJ)": 6.79, "r²SCAN-D4": 6.68, "B2GP-PLYP-D3(BJ)": 6.94}], "agreement": {"margin": 0.05, "all methods": {"on_each_member's_sign": {"agree": 3, "disagree": 0}, "on_each_pair's_order": {"agree": 2, "disagree": 1}}, "PBE0-D3(BJ) against ωB97M-V": {"on_each_member's_sign": {"agree": 3, "disagree": 0}, "on_each_pair's_order": {"agree": 3, "disagree": 0}, "mean_difference": -0.1, "mean_absolute_difference_as_percent_of_the_mean_size": 1.9, "mean_absolute_difference_in_changes_between_members_as_percent_of_their_mean_size": 17.8}, "r²SCAN-D4 against ωB97M-V": {"on_each_member's_sign": {"agree": 3, "disagree": 0}, "on_each_pair's_order": {"agree": 2, "disagree": 1}, "mean_difference": -0.177, "mean_absolute_difference_as_percent_of_the_mean_size": 3.6, "mean_absolute_difference_in_changes_between_members_as_percent_of_their_mean_size": 29.5}, "B2GP-PLYP-D3(BJ) against ωB97M-V": {"on_each_member's_sign": {"agree": 3, "disagree": 0}, "on_each_pair's_order": {"agree": 2, "disagree": 1}, "mean_difference": -0.153, "mean_absolute_difference_as_percent_of_the_mean_size": 2.5, "mean_absolute_difference_in_changes_between_members_as_percent_of_their_mean_size": 25.6}}}, {"quantity": "the adiabatic electron affinity, in eV", "methods_and_checks": ["Single points in PySCF, in a triple-zeta basis with diffuse functions (quadruple zeta for CCSD(T)), on ωB97X-D3(BJ) structures, with a shared spin–orbit shift and, unless the value is vertical, zero-point energy. A member may never have been made. Each ion has the lowest form that any start reached. Other isomers weren't searched for, and may lie lower. The check that follows covers only the members that are marked as within it. On 36 measured adiabatic electron affinities of transition metals' compounds (mostly oxides and carbonyls, with only two halides), ωB97M-V is off by a mean of 0.20 eV (9.8%), which passes the limit of 12% that was set beforehand, as do its trends."], "members": [{"member": "Ti(NMe2)2", "note": "In the reference determinant of CCSD(T), Ti(NMe2)2⁻ is a mixture of spins (⟨S²⟩ is 1.24, against 0.75 for a pure doublet), which makes CCSD(T) and B2GP-PLYP-D3(BJ) less sure.", "ωB97M-V": 0.4, "PBE0-D3(BJ)": 0.25, "r²SCAN-D4": 0.19, "B2GP-PLYP-D3(BJ)": 0.18, "CCSD(T)": 0.44}, {"member": "Ti(NH2)(NMe2)2", "note": "In ωB97M-V the anion lies above the neutral and a free electron, so it's at best metastable. The singlet of Ti(NH2)(NMe2)2⁻ lies too close to its triplet to be sure of its spin.", "ωB97M-V": -0.03, "PBE0-D3(BJ)": 0.01, "r²SCAN-D4": -0.05, "B2GP-PLYP-D3(BJ)": -0.08}, {"member": "Ti(NH2)2(NMe2)2", "ωB97M-V": 0.43, "PBE0-D3(BJ)": 0.25, "r²SCAN-D4": 0.0, "B2GP-PLYP-D3(BJ)": 0.09}], "agreement": {"margin": 0.05, "all methods": {"on_each_member's_sign": {"agree": 1, "disagree": 0, "too_close_to_tell": 2}, "on_each_pair's_order": {"agree": 1, "disagree": 0, "too_close_to_tell": 2}}, "PBE0-D3(BJ) against ωB97M-V": {"on_each_member's_sign": {"agree": 2, "disagree": 0, "too_close_to_tell": 1}, "on_each_pair's_order": {"agree": 2, "disagree": 0, "too_close_to_tell": 1}, "mean_difference": -0.0967, "mean_absolute_difference_as_percent_of_the_mean_size": 43.0, "mean_absolute_difference_in_changes_between_members_as_percent_of_their_mean_size": 47.8}, "r²SCAN-D4 against ωB97M-V": {"on_each_member's_sign": {"agree": 1, "disagree": 0, "too_close_to_tell": 2}, "on_each_pair's_order": {"agree": 1, "disagree": 0, "too_close_to_tell": 2}, "mean_difference": -0.22, "mean_absolute_difference_as_percent_of_the_mean_size": 76.7, "mean_absolute_difference_in_changes_between_members_as_percent_of_their_mean_size": 89.1}, "B2GP-PLYP-D3(BJ) against ωB97M-V": {"on_each_member's_sign": {"agree": 2, "disagree": 0, "too_close_to_tell": 1}, "on_each_pair's_order": {"agree": 2, "disagree": 0, "too_close_to_tell": 1}, "mean_difference": -0.203, "mean_absolute_difference_as_percent_of_the_mean_size": 70.9, "mean_absolute_difference_in_changes_between_members_as_percent_of_their_mean_size": 63.0}}}, {"quantity": "the peak of the total cross section for ionisation by electrons, in Å²", "methods_and_checks": ["The binary-encounter-Bethe (BEB) model, on PySCF's Hartree–Fock orbitals with its threshold moved to DFT's ionisation energy, or on G₀W₀'s levels from ωB97X-D3(BJ). Both have core potentials beyond Ne. On 1 measured peak cross section of a transition metal's compound, BEB on Hartree–Fock's levels is off by 0.30 Å² (2.0%), but that is too few to judge."], "members": [{"member": "Ti(NMe2)2", "BEB on Hartree–Fock's levels": 19.9, "BEB on G₀W₀'s levels": 23.0}, {"member": "Ti(NH2)(NMe2)2", "BEB on Hartree–Fock's levels": 21.9, "BEB on G₀W₀'s levels": 25.1}, {"member": "Ti(NH2)2(NMe2)2", "BEB on Hartree–Fock's levels": 24.3, "BEB on G₀W₀'s levels": 28.2}], "agreement": {"BEB on G₀W₀'s levels against BEB on Hartree–Fock's levels": {"on_each_member's_sign": {"agree": 3, "disagree": 0}, "on_each_pair's_order": {"agree": 3, "disagree": 0}, "mean_difference": 3.4, "mean_absolute_difference_as_percent_of_the_mean_size": 15.4, "mean_absolute_difference_in_changes_between_members_as_percent_of_their_mean_size": 18.2}}}, {"quantity": "the mean static electronic polarisability, in Å³", "methods_and_checks": ["ωB97M-V without its VV10 term, in PySCF, with all electrons in x2c-TZVPPall and diffuse functions. The polarisability is the electronic part alone, from the dipole in small static fields. The check that follows covers only the members that are marked as within it. On 16 measured polarisabilities (of hydrides, halides, three metallocenes and OsO4), ωB97M-V is off by a mean of 0.31 Å³ (3.6%), which passes the limit of 6% that was set beforehand, as do its trends."], "members": [{"member": "Ti(NMe2)2", "ωB97M-V": 20.0}, {"member": "Ti(NH2)(NMe2)2", "ωB97M-V": 18.3}, {"member": "Ti(NH2)2(NMe2)2", "ωB97M-V": 19.6}]}]}